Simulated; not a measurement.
{"formula": "Y5Sn3", "space_group": "P6_3/mcm", "property": "dilute substitutional solute", "of": {"solute": "Cu"}, "method": {"name": "r²SCAN supercell, relaxed in a fixed cell and corrected for its strain", "program": "dft", "known_error": "In pure non-magnetic metals, plain r²SCAN missed 22 measured heats of solution by 0.13 eV on average and up to 0.5, 32 changes of volume by 0.6 Å³ and up to 3.8, with transition metals' the worst, and 18 bindings with a vacancy by 0.07 eV and up to 0.2, and all three heats at saturation were 0.3 to 0.7 eV too high; no compound was checked; no magnet was checked in this functional."}, "notes": ["One atom of Cu took the place of one of Sn or Y in a ferromagnetic supercell of 48 atoms that repeats every 11.1 Å, and the atoms were relaxed in the fixed cell. Each of three unlike sites was calculated.", "An element's sites are numbered in the order in which the structure lists them.", "The values leave out spin–orbit coupling."], "caution": "Some of these results are doubtful; see the notes after them.", "values": {"replaces": "Sn", "heat_of_solution_from_its_element_eV": 0.14, "chemical_potential_of_the_replaced_atom_for_that_heat_from_its_element_eV": -2.31, "heat_of_solution_at_saturation_eV": 0.62, "change_of_volume_Å3_per_solute_atom": -7.5}, "structure": {"cell": {"a": 8.956, "c": 6.595}, "sites": [["Y", "4d", "1/3", "2/3", 0], ["Y", "6g", 0.24, 0, 0.25], ["Sn", "6g", 0.6059, 0, 0.25]], "relaxed_in": "r²SCAN", "starting_structure": "a measured one from the Crystallography Open Database"}, "ground_state": {"method": "r²SCAN", "program": "dft", "energy_above_hull_meV_per_atom": 0, "magnetic_order": "ferromagnetic", "kind_of_order_is_decided_in_this_method": false}, "notes_on_the_results": {"notes": ["Its heat of solution on Sn is 0.14 eV, counted from fcc Cu (space group Fm-3m). That is for the growth of the host that favours the solute most, with a chemical potential, counted from the element at 0 K, of −2.31 eV for Sn, in equilibrium with elemental Y. The heat would be 1.36 eV on Y1 and 1.84 eV on Y2, in the growth that favours each. So those differences needn't be site preferences. The Cu prefers the site of Sn to that of Y1 by 1.94 eV where the host is grown poorest in Sn, and the site of Sn to that of Y1 by 0.02 eV where it is poorest in Y. At saturation the heat on Sn is 0.62 eV, with chemical potentials, counted from the elements at 0 K, of −0.48 eV for Cu and −2.31 eV for Sn, in equilibrium with elemental Y and solid YCu from the Materials Project. The higher the heat at saturation, the less dissolves.", "With the Cu on Sn, relaxing moves the nearest atoms: 9 Y by between 0.12 Å inwards and 0.04 Å outwards. The Cu ends 0.02 Å off the site, and as nearest neighbours has 9 Y at 2.98 to 3.63 Å. By the cell's stress and the host's bulk modulus, each atom of Cu would shrink the crystal by 7.5 Å³, or 26% of a mean atom's volume. The Cu itself has next to no moment. The cell has a net moment of 3.84 μB.", "On Y1 the Cu would change the volume by −8.8 Å³, ends 0.95 Å off the site, and has 3 Sn at 2.67 to 2.78 Å and 2 Y at 2.94 to 3.06 Å. On Y2 it would change the volume by −7.2 Å³, ends 1.11 Å off the site, and has 4 Sn at 2.72 to 3.10 Å and 2 Y at 3.13 Å.", "No site between the atoms was calculated. Each cell was relaxed again after the Cu had been pushed 0.3 Å off its place, so that no symmetry could hold it. That lowered the cell's energy by 0.18 eV for the lone Cu on Y1, and the results above are for that form. A lower form may still have been missed. Zero-point motion and the entropy of vibrations are left out.", "The remaining notes are on the crystal's structure and ground state.", "The magnetic order is undecided, since the lowest states are too close to rank with confidence. DFT often gives a metal weak moments that the real one lacks, so this one's may not be real."]}, "run_times": {"this_property": ["Choice of a supercell: 2 s on 16 vCPUs (AMD EPYC).", "r²SCAN single point, 2 runs (16 atoms, 324 k-points, spin-polarised): 3.0 to 7.2 min each on 4 vCPUs (Intel Xeon).", "r²SCAN single point, 16 runs: from 45 s (16 atoms, 324 k-points, spin-polarised) to 7.8 min (48 atoms, 108 k-points, spin-polarised) on 16 vCPUs (AMD EPYC), summing to 46 min.", "r²SCAN relaxation in a fixed cell, 11 runs (48 atoms, 3×3×3 k-mesh): from 2.1 min (6 steps) to 8.4 min (spin-polarised, 13 steps) on 16 vCPUs (AMD EPYC), summing to 51 min.", "Together these used 26 vCPU-hours.", "Its runs, timed or not, include those on the perfect crystal, but not any shared ones behind its elements' energies and its competing phases."]}}